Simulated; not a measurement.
{"fragment": "AlHF2", "formula": "AlHF2", "face": "Rh(111)", "about": "Part of a network of reactions for the thermal atomic layer deposition of Rh on itself. The slab was cut from the crystal at rev-vdW-DF2's lattice (a = 3.811 Å), and is 6.6 Å thick, with its lowest 50% of atoms held. In rev-vdW-DF2's tests of this slab with Cl, CO and an adatom, a finer k-mesh than the energies' moved an energy of adsorption by up to 0.01 eV (0.6%), a wider cell (where the site was the same) by 0.04 eV (2.1%), and more held layers by 0.06 eV (3.0%), where the percentages are of those energies' mean size. The clean slab has no moment in rev-vdW-DF2, but r²SCAN+rVV10 has a magnetic state that is 3 meV an atom lower, which isn't used.", "method": "Plane-wave PAW DFT. rev-vdW-DF2 made the structures and vibrations, from starts that learned potentials proposed, and r²SCAN+rVV10, optB88-vdW and RPBE are single points on those structures. optB88-vdW is close kin to rev-vdW-DF2, so their agreement shows little, and RPBE has no dispersion, so it binds large fragments too weakly. A star marks what is adsorbed. Each fragment is alone in its cell on a clean face, where a film that grows is crowded and rough. Energies are electronic, with no zero-point energy unless they say so. The slab is Rh64, with its lowest 32 atoms held, in a cell of 1.01 nm² by 22.5 Å, with a dipole correction. Its k-mesh is 2×2 shifted for structures and 3×3 shifted for energies, which are extrapolated from a Gaussian smearing of 0.2 eV. Each energy had a search for lower electronic states. rev-vdW-DF2's also tested for a magnet, and the other methods have spin only where it found one. Free molecules and solids were relaxed in rev-vdW-DF2 too, in cells and meshes of their own, and each method has one cutoff for them and the slab. Atoms count as bonded within 1.22 times the sum of their covalent radii plus 0.1 Å, and hollows of different stacking aren't told apart. Wavenumbers are with the slab held still, so by the reduced mass the stretch of a bond to one of its atoms is too low, by up to about half where that atom is much the lighter.", "search": "The learned potential PET-MAD relaxed 112 starts, which were made by docking it at random sites. Another learned potential relaxed 144 more starts. DFT relaxed 3 of the proposed structures.", "known_errors": ["Against 9 binding energies of H, O and small molecules on Ru, Rh and Ir, derived from measurements, the mean absolute error was 0.33 eV (29% of the mean size) in rev-vdW-DF2, 0.49 (43%) in r²SCAN+rVV10, 0.33 (29%) in optB88-vdW and 0.29 (25%) in RPBE. In rev-vdW-DF2, all of them were too strong. RPBE's error is mostly that of NH₃ and two alkanes, which it binds too weakly or not at all. In rev-vdW-DF2, 7 differences between them of over 0.2 eV (0.61 on average) were 25% off, and 100% had the right sign. So rev-vdW-DF2 missed our pass mark (0.2 eV and 25%, with differences under 50% off and 85% right in sign). Trends between faces are barely tested. No measured case had a halogen, a precursor or a large ligand, or was on Mo or a compound.", "In all 26 whole reactions that were checked against tabulated enthalpies (of metal halides, carbonyls and RuO₄), all four methods put the way from the gaseous precursor to the film too far uphill, by a mean 1.6 to 1.9 eV a molecule (47% to 57% of the mean size). Their spread doesn't show this error, and how it's shared among the steps is unknown.", "A random 75 early fragments were searched again, about three times as hard and from another seed. In rev-vdW-DF2 that found a state over 0.1 eV lower (3% of a mean formation energy) in 6 of them, by at most 0.8 eV. The larger ones among them had had about 50 to 65 starts on PET-MAD, where later ones have 112."], "first_starts_that_became_something_else_on_PET-MAD": {"AlF2* + H*": 112}, "adsorption_energy_eV": {"reaction": "AlHF2(g) → AlHF2*", "rev-vdW-DF2": -2.34, "r²SCAN+rVV10": -2.82, "optB88-vdW": -2.3, "RPBE": -1.72, "range": "1.10 eV, 48% of their mean size (0.52 eV without RPBE)", "signs": "agree"}, "formation_energy_eV": {"reaction": "Al(solid) + 2 HF(g) → AlHF2* + 0.5 H2(g)", "rev-vdW-DF2": -4.55, "r²SCAN+rVV10": -4.99, "optB88-vdW": -4.79, "RPBE": -3.8, "range": "1.19 eV, 26% of their mean size (0.44 eV without RPBE)", "signs": "agree"}, "desorption": {"about": "Whole, by detailed balance with an ideal gas, assuming that every collision sticks with no barrier, on 15 sites a nm². It may react sooner. The adsorbate's atoms vibrate harmonically on a rigid slab, with imaginary modes and those under 50 cm⁻¹ raised to that, which understates the entropy of what is loosely bound.", "°C": [200, 300, 400], "rev-vdW-DF2_zero_point_change_on_adsorbing_eV": 0.01, "free_energy_of_adsorption_at_10_Pa_eV": {"rev-vdW-DF2": [-1.13, -0.89, -0.65], "r²SCAN+rVV10": [-1.61, -1.37, -1.13], "optB88-vdW": [-1.09, -0.85, -0.62], "RPBE": [-0.51, -0.27, -0.03]}, "log10_rate_constant_per_s": {"rev-vdW-DF2": [-8.0, -3.9, -1.0], "r²SCAN+rVV10": [-13.1, -8.1, -4.6], "optB88-vdW": [-7.6, -3.5, -0.7], "RPBE": [-1.4, 1.6, 3.7], "range": [11.7, 9.7, 8.3], "range_without_RPBE": [5.5, 4.6, 3.9]}}, "in_rev-vdW-DF2": {"bonded": "Al to 3 Rh; H to 1 Rh", "bonds_to_the_slab_Å": {"Al1–Rh(s)": [2.48, 2.52, 2.88], "H4–Rh(s)": [1.61]}, "own_bonds_Å": {"Al1–F2": 1.66, "Al1–F3": 1.71}, "bader_charge_e": 0.42, "bader_charges_e": {"Al1": 2.33, "F2": -0.86, "F3": -0.84, "H4": -0.21}, "work_function_eV": {"clean": 5.43, "with_it": 6.1}, "d_band_centre_of_the_bonded_atoms_when_clean_eV": -1.77, "largest_move_of_a_slab_atom_Å": 0.12, "wavenumbers_cm-1": "54 73 96 121 169 195 294 304 530 657 825 1851", "structure_Å": "Al1 0.00 0.00 2.10; F2 0.20 -0.98 3.43; F3 -0.03 1.68 2.46; H4 -1.95 -0.37 1.63; Rh(s) -1.42 -0.37 0.11; Rh(s) 1.36 -0.38 0.02; Rh(s) -0.02 2.01 0.04"}, "run_times": ["a search for a fragment's poses with the learned potential PET-MAD (68 atoms): 359 s on 16 vCPUs (Intel Xeon).", "relaxations with a learned potential, and not DFT (68 atoms): 21 s on one shared H100.", "rev-vdW-DF2 relaxation of a slab, 4 runs (64 to 68 atoms): 27 to 133 s each on 16 vCPUs (AMD EPYC, Intel Xeon).", "rev-vdW-DF2 single point on a slab, with a search for lower electronic states, 3 runs (64 to 68 atoms): 21 to 254 s each on 16 vCPUs (AMD EPYC).", "r²SCAN+rVV10 single point on a slab, with a search for lower electronic states, 2 runs (64 to 68 atoms): 103 to 187 s each on 16 vCPUs (AMD EPYC).", "optB88-vdW single point on a slab, with a search for lower electronic states, 2 runs (64 to 68 atoms): 43 to 67 s each on 16 vCPUs (AMD EPYC).", "RPBE single point on a slab, with a search for lower electronic states, 2 runs (64 to 68 atoms): 26 to 35 s each on 16 vCPUs (AMD EPYC).", "rev-vdW-DF2 force constants of an adsorbate by finite differences in the DFT code (68 atoms): 669 s on 16 vCPUs (Intel Xeon)."]}